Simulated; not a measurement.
{"formula": "HfMoSi", "space_group": "Pnma", "property": "thermal expansion", "method": {"name": "the quasi-harmonic approximation to first order (Grüneisen's relation), by finite displacements in r²SCAN", "program": "The DFT code for the forces and stresses, with our own scripts for the phonons and their sums", "known_error": "In our test of r²SCAN on 24 metals, mostly elements, the mean coefficient near 300 K was typically 10% from the measured one, and nine in ten were within 27%, while along an axis r²SCAN and PBEsol differed by up to 7 × 10⁻⁶/K in seven metals, and by 17 in a layered one."}, "notes": ["The phonons are frozen waves at 2 special wavevectors, in supercells of up to 24 atoms, with the crystal pulled and pushed by up to 0.8%.", "The modes and the stiffness are kept as at 0 K, so above 300 K a real crystal's coefficient usually rises further than these do.", "The full quasi-harmonic approximation, which lets the crystal soften as it swells and here, as a simplification, takes each frequency as a straight line in the strain, is no surer than the first order.", "In our test, a finer set of wavevectors typically moved the Grüneisen parameter of a group of modes by under 0.1, but by up to 0.4, and its mean frequency by up to 6%.", "The listed modes are at the volume of 0 K, and their Grüneisen parameters are for pressure from all sides. A single mode's is less sure than a group's, above all at a low frequency.", "In a metal the axes are much less sure than their mean.", "Left out are defects, melting and other changes of phase, and any anharmonicity beyond the modes' shift with strain.", "A mean coefficient is over the directions, and at one temperature unless a range is named. The bulk moduli are Reuss's bound. Those at 0 and 300 K are the static lattice's at those temperatures' volumes, so they have only the softening that comes from swelling. The modes are grouped by frequency, and their Grüneisen parameters are weighted by heat capacity. Those, the thermal pressures and any compliances are at the volume of 0 K with zero-point motion, and the mean coefficient is the thermal pressure over three times the modulus there.", "Wavevectors q are in the reciprocal axes of the conventional cell.", "The values leave out spin–orbit coupling."], "structure": {"cell": {"a": 6.928, "b": 3.486, "c": 8.174}, "sites": [["Hf", "4c", 0.044, 0.25, 0.1674], ["Mo", "4c", 0.1338, 0.25, 0.5625], ["Si", "4c", 0.2565, 0.25, 0.8631]], "relaxed_in": "r²SCAN", "starting_structure": "a calculated one from the Materials Project"}, "values": {"mean_linear_expansion_at_300_K_1e-6_per_K": 6.1, "expansion_by_axis_at_300_K_1e-6_per_K": {"a": 6.3, "b": 6.7, "c": 5.4}, "thermal_pressure_by_axis_at_300_K_MPa_per_K": {"a": 3.7, "b": 3.5, "c": 3.5}, "compliances_at_0_K_per_TPa": {"S11": 4.28, "S22": 5.68, "S33": 3.16, "S12": -2.39, "S13": -0.35, "S23": -1.24}, "mean_linear_expansion_by_temperature_1e-6_per_K": {"100 K": 3.4, "200 K": 5.4, "300 K": 6.1, "400 K": 6.5, "500 K": 6.6, "700 K": 6.8, "1000 K": 6.9, "1300 K": 7.0}, "mean_linear_expansion_from_300_to_1000_K_1e-6_per_K": 6.7, "fully_quasi_harmonic_expansion_at_300_K_1e-6_per_K": 6.3, "mean_gruneisen_parameter_at_300_K": 1.58, "mean_frequency_by_third_of_the_modes_cm-1": {"lowest": 116, "middle": 194, "highest": 374}, "gruneisen_parameter_by_third_of_the_modes": {"lowest": 1.6, "middle": 1.7, "highest": 1.5}, "part_of_mean_expansion_by_third_of_the_modes_1e-6_per_K": {"lowest": 2.2, "middle": 2.2, "highest": 1.7}, "thermal_pressure_at_300_K_MPa_per_K": 3.6, "zero_point_swelling_percent_of_volume": 0.33, "volume_at_300_K_Å3_per_atom": 16.56, "density_at_300_K_g_per_cm3": 10.11, "static_bulk_modulus_GPa": 196, "bulk_modulus_at_0_K_GPa": 194, "bulk_modulus_at_300_K_GPa": 191, "heat_capacity_at_constant_pressure_at_300_K_J_per_K_mol_atoms": 22.7, "specific_heat_at_300_K_J_per_g_K": 0.225, "electrons_part_of_heat_capacity_J_per_K_mol_atoms": 0.3, "calculated_wavevectors": [{"at": "q = (1/2, 0, 1/2)", "percent_of_zone": 50.0, "modes_as_cm-1_and_gruneisen_parameter": [[93, 1.4], [93, 1.4], [100, 1.2], [100, 1.2], [105, 1.5], [105, 1.5], [110, 1.5], [110, 1.5], [121, 1.7], [121, 1.7], [122, 1.9], [122, 1.9], [150, 1.8], [150, 1.8], [162, 1.6], [162, 1.6], [192, 1.83], [192, 1.83], [199, 1.57], [199, 1.57], [205, 1.67], [205, 1.67], [221, 1.52], [221, 1.52], [338, 1.45], [338, 1.45], [342, 1.5], [342, 1.5], [369, 1.37], [369, 1.37], [371, 1.35], [371, 1.35], [403, 1.67], [403, 1.67], [409, 1.65], [409, 1.65]]}, {"at": "q = (1/2, 1/2, 1/2)", "percent_of_zone": 50.0, "modes_as_cm-1_and_gruneisen_parameter": [[108, 1.4], [108, 1.4], [108, 1.4], [108, 1.4], [126, 1.8], [126, 1.8], [126, 1.8], [126, 1.8], [136, 1.7], [136, 1.7], [136, 1.7], [136, 1.7], [178, 1.8], [178, 1.8], [178, 1.8], [178, 1.8], [198, 1.59], [198, 1.59], [198, 1.59], [198, 1.59], [222, 1.56], [222, 1.56], [222, 1.56], [222, 1.56], [337, 1.47], [337, 1.47], [337, 1.47], [337, 1.47], [391, 1.28], [391, 1.28], [391, 1.28], [391, 1.28], [399, 1.71], [399, 1.71], [399, 1.71], [399, 1.71]]}]}, "ground_state": {"method": "r²SCAN", "program": "dft", "energy_above_hull_meV_per_atom": 0, "magnetic_order": "none"}, "notes_on_the_results": {"notes": ["The wavevectors were chosen by the learned potentials PET-OMAD and PET-MAD, which give 8.4 and 7.6 × 10⁻⁶/K for the mean coefficient at 300 K, on structures that the potentials relaxed and DFT didn't. To judge by them, this set may miss the mean coefficient by 0.3 × 10⁻⁶/K, and an axis by 0.9.", "No mode at these wavevectors has a negative Grüneisen parameter.", "In DFT the crystal has no imaginary mode at the wavevectors that were calculated for these numbers, near the volume that zero-point motion gives it. The electrons are smeared by 0.25 eV, which can hide an instability that comes from states near the Fermi level. The crystal is stable throughout the zone in the learned potentials PET-OMAD, PET-MAD and PET-OMat, on structures that the potentials relaxed and DFT didn't.", "A separate calculation of its harmonic spectrum, by frozen waves, found no imaginary mode at its own wavevectors."]}, "run_times": {"this_property": ["The learned potential PET-OMAD, relaxation, and quasi-harmonic phonons in supercells (12-atom unit cell): 1.9 min on 4 vCPUs (AMD EPYC).", "The learned potential PET-MAD, relaxation, and quasi-harmonic phonons in supercells (12-atom unit cell): 2.8 min on 4 vCPUs (AMD EPYC).", "The learned potential PET-OMat, relaxation, and quasi-harmonic phonons in supercells (12-atom unit cell): 2.0 min on 4 vCPUs (AMD EPYC).", "r²SCAN single point, 28 runs (12 atoms, 300 k-points): 17 to 53 s each on 4 vCPUs, summing to 19 min.", "r²SCAN single point, 66 runs (24 atoms): from 20 s to 1.9 min (both of those: 80 k-points) on 16 vCPUs, summing to 56 min.", "Together these used 17 vCPU-hours."]}}